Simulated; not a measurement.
{"material": "amorphous SiO₂/largely crystalline HfO₂ with an oxide layer of 75% La and 25% Ac", "family": "dipole layers between amorphous silica and largely crystalline hafnia", "design": {"dopant": "Ac", "codopant": "La", "share": 75}, "added_cations_1e14_per_cm2": {"Ac": 1.81, "La": 5.44}, "method": "Learned potentials made this structure. NEP89 quenched the two films, and PET-MAD relaxed them, and then, with every mass set to 25 u, melted the middle of the stack at 5000 K, held it at 3200 K for 4.5 ps, cooled it to 1400 K in 9 ps and then to 100 K, and relaxed it. r²SCAN at 500 eV (PAW, Γ point, dipole correction) then relaxed it for up to 12 steps, towards 0.12 eV/Å. Atoms tagged 0 stayed where the potentials put them, and those tagged 2 moved as one body. The undoped stacks' and crystalline oxides' values were calculated beforehand in the DFT code, with the same PAW files. A threshold shift is the vacuum step of a blank, which is the same stack with a layer of HfO₂, less this stack's.", "check_against_measurements": "This method missed its check: for six elements, differences between mean shifts were 0.32 V off, where 0.25 was allowed and predicting no change gives 0.44. That supports a large change's direction, and not its size. The other quantities are unchecked. No measured shift was compared for Ac.", "limits": "There is no silicon channel, gate metal or fixed charge, and the layer was put at the interface by hand. The potentials have no explicit long-range electrostatics. PET-MAD's energies favour large dipoles more than r²SCAN's do, so it probably exaggerates differences between layers. The slab's free faces can set its gap. The melt's height is fixed by an assumed volume for each oxide, which the added thickness mostly repeats.", "note": "This is one small glass. Its step scatters from glass to glass by 0.6 to 1.2 V, depending on the layer, so only the mean of many is a prediction. A state's shares are as the DFT code divides it among the atoms, and another division would give other shares.", "zero_of_the_shifts": "The blank only adds HfO₂ to HfO₂, which should shift nothing, yet its vacuum step lies 0.26 ± 0.05 V from that of the stack with no layer, for an unknown cause. So the zero of these shifts is unsure by about that much, and those from the blank were mostly more negative than the measured ones.", "threshold_shift_of_all_cells_V": {"mean": -0.598, "standard_error": 0.068, "cells": 128, "mean_from_the_stack_with_no_layer": -0.333}, "r2SCAN": {"vacuum_step_hafnia_less_silica_eV": -1.151, "slab_gap_eV": 4.065, "highest_filled_state_shares": {"O": 0.94, "Si": 0.02, "Hf": 0.02, "La": 0.01, "Ac": 0.01}, "lowest_empty_state_shares": {"O": 0.45, "Si": 0.0, "Hf": 0.53, "La": 0.01, "Ac": 0.0}, "threshold_shift_V": -0.64, "largest_force_left_eV_per_angstrom": 0.112, "dopants": {"Ac": {"effective_coordination_number": 5.84, "oxygen_bond_angstrom": 2.539, "share_of_its_oxygens_on_Si": 0.38, "share_of_its_oxygens_on_Hf": 0.69}, "La": {"effective_coordination_number": 5.91, "oxygen_bond_angstrom": 2.45, "share_of_its_oxygens_on_Si": 0.3, "share_of_its_oxygens_on_Hf": 0.73}}, "Si_O_Si_bridges": 42, "oxygens_on_one_Si": 12, "O_O_bonds": 0}, "structure_from_the_learned_potentials": {"cell_angstrom": [10.5, 10.5, 30.0], "elements": "O O Si O Si O Si O O O O Si O Si O O Si O O O O O O Si O O O O Si O O O Si Si Si O O Si O O Si O Si O O Si Si O O Si O Si Si O Si Si O O O O O O O O O O O Si O O Si Si Hf O O Hf O Hf Hf O O O O O O Hf O Hf O O O O O Hf Hf O Hf Hf O O Hf Hf O O Hf Hf Hf O O Hf O Hf O O O O O O Hf Hf O O O Hf O Hf O O O O O O O O O O O O Hf O O O Hf Hf O O La O La O Ac O La O La O La O O O O O La Ac", "tags": "11100011000100101010111111001111011110100100110001010000101110011011010122222211221222221121222212211121121121211122221212121121112111112112112111111111111111111111", "positions_angstrom": [[6.802, 2.768, 10.924], [6.236, 5.169, 10.521], [10.079, 5.244, 12.07], [10.055, 2.446, 9.251], [4.059, 4.326, 6.301], [10.076, 6.903, 8.093], [6.873, 5.368, 12.003], [4.578, 0.092, 15.661], [9.13, 8.247, 6.214], [6.52, 6.773, 8.056], [8.006, 0.011, 6.146], [1.766, 6.898, 11.542], [5.602, 4.932, 6.235], [1.937, 6.441, 5.993], [1.468, 7.332, 10.002], [5.473, 0.71, 6.883], [10.442, 4.996, 15.01], [7.048, 4.171, 8.288], [1.2, 6.026, 15.253], [9.766, 10.467, 7.999], [6.322, 4.277, 13.049], [2.528, 5.554, 11.927], [2.915, 10.258, 13.714], [1.698, 9.349, 13.073], [4.835, 3.045, 9.381], [8.482, 5.364, 12.039], [3.003, 5.303, 5.455], [2.064, 6.485, 7.618], [6.054, 2.735, 12.434], [9.28, 0.736, 13.246], [2.108, 3.171, 9.716], [0.767, 8.844, 14.224], [3.913, 1.186, 6.727], [6.778, 8.127, 11.437], [6.266, 3.747, 9.693], [5.619, 8.211, 10.273], [0.181, 6.762, 12.141], [9.46, 9.825, 6.509], [6.443, 6.866, 12.472], [7.665, 1.368, 8.341], [1.809, 9.397, 6.25], [7.945, 7.788, 10.288], [6.841, 5.403, 7.232], [6.835, 9.361, 8.259], [4.477, 2.569, 12.475], [0.6, 3.058, 10.298], [6.793, 7.977, 9.115], [0.389, 10.054, 5.725], [3.007, 0.001, 6.018], [3.023, 0.427, 15.229], [3.948, 2.685, 6.009], [3.366, 3.008, 8.714], [1.074, 7.456, 8.454], [0.328, 6.162, 5.688], [9.141, 1.09, 9.015], [9.542, 6.713, 6.566], [6.691, 2.579, 19.314], [3.537, 4.511, 7.782], [2.845, 2.022, 15.169], [6.854, 1.708, 13.38], [0.088, 4.523, 10.726], [3.166, 1.264, 8.173], [1.465, 8.93, 7.813], [0.507, 2.127, 11.639], [2.487, 8.164, 12.28], [2.218, 7.992, 5.488], [9.167, 0.5, 10.554], [8.03, 1.054, 14.293], [8.254, 5.712, 6.453], [0.775, 10.111, 11.955], [6.946, 0.243, 7.389], [10.129, 0.742, 11.857], [9.827, 8.893, 24.108], [2.823, 2.396, 22.539], [8.072, 4.8, 24.534], [8.076, 0.985, 23.019], [9.821, 2.398, 22.536], [4.574, 0.985, 23.022], [3.071, 5.205, 19.599], [8.096, 7.035, 20.867], [2.824, 7.643, 22.522], [1.075, 10.037, 24.54], [4.557, 0.885, 18.523], [8.078, 10.042, 24.54], [9.825, 5.116, 22.72], [6.326, 8.894, 24.112], [6.324, 10.37, 22.73], [1.077, 6.231, 23.002], [7.147, 0.438, 17.816], [6.266, 7.893, 18.041], [4.572, 10.041, 24.545], [2.467, 10.024, 19.425], [9.83, 7.644, 22.52], [2.826, 3.649, 24.12], [6.324, 3.652, 24.116], [8.073, 2.356, 24.491], [2.859, 1.428, 20.006], [9.823, 3.65, 24.118], [9.826, 10.37, 22.724], [6.861, 5.491, 19.194], [6.2, 0.645, 19.742], [7.852, 2.412, 17.36], [4.576, 2.354, 24.496], [2.134, 7.596, 18.274], [6.074, 7.346, 20.01], [1.075, 0.984, 23.018], [9.702, 2.305, 20.457], [0.305, 8.92, 20.332], [1.075, 7.595, 24.478], [8.851, 9.003, 20.722], [1.075, 4.794, 24.536], [0.507, 3.239, 17.739], [3.785, 4.745, 15.514], [6.741, 9.264, 20.262], [6.325, 5.117, 22.714], [8.078, 7.601, 24.473], [6.32, 2.396, 22.535], [2.827, 5.114, 22.722], [2.2, 8.183, 20.328], [8.076, 6.234, 23.0], [6.985, 7.839, 15.526], [4.576, 4.798, 24.536], [9.051, 5.78, 15.184], [2.825, 8.892, 24.11], [0.96, 1.302, 20.878], [7.678, 9.142, 17.033], [1.071, 2.351, 24.493], [4.826, 5.674, 20.839], [9.5, 9.018, 16.33], [8.279, 0.72, 20.843], [6.327, 7.647, 22.521], [8.34, 3.957, 20.853], [4.081, 7.564, 15.87], [4.62, 0.964, 20.977], [1.87, 4.77, 17.902], [9.694, 1.642, 18.45], [4.578, 7.6, 24.473], [8.844, 8.768, 18.759], [2.754, 6.198, 16.515], [2.825, 10.368, 22.726], [8.987, 4.074, 17.802], [3.694, 3.36, 19.732], [4.575, 6.233, 23.001], [6.395, 4.109, 20.541], [1.946, 1.905, 18.17], [7.465, 10.189, 14.968], [5.387, 9.015, 14.196], [6.268, 3.368, 16.684], [4.058, 2.818, 17.112], [4.201, 8.061, 19.997], [6.275, 5.782, 16.544], [1.518, 6.242, 20.665], [0.453, 9.942, 17.942], [8.502, 1.968, 15.534], [4.023, 9.165, 17.711], [0.362, 3.653, 15.803], [2.854, 3.844, 13.501], [0.098, 4.478, 13.409], [0.334, 3.793, 19.762], [2.165, 10.172, 16.369], [4.238, 5.647, 18.04], [7.044, 9.272, 12.48], [9.473, 5.659, 19.51], [9.136, 8.079, 14.149]]}, "structure_after_r2SCAN": {"cell_angstrom": [10.5, 10.5, 30.0], "elements": "O O Si O Si O Si O O O O Si O Si O O Si O O O O O O Si O O O O Si O O O Si Si Si O O Si O O Si O Si O O Si Si O O Si O Si Si O Si Si O O O O O O O O O O O Si O O Si Si Hf O O Hf O Hf Hf O O O O O O Hf O Hf O O O O O Hf Hf O Hf Hf O O Hf Hf O O Hf Hf Hf O O Hf O Hf O O O O O O Hf Hf O O O Hf O Hf O O O O O O O O O O O O Hf O O O Hf Hf O O La O La O Ac O La O La O La O O O O O La Ac", "tags": "11100011000100101010111111001111011110100100110001010000101110011011010122222211221222221121222212211121121121211122221212121121112111112112112111111111111111111111", "positions_angstrom": [[6.821, 2.81, 10.9], [6.191, 5.197, 10.503], [10.105, 5.296, 11.963], [10.055, 2.446, 9.251], [4.059, 4.326, 6.301], [10.076, 6.903, 8.093], [6.908, 5.411, 11.95], [4.544, 0.262, 15.561], [9.13, 8.247, 6.214], [6.52, 6.773, 8.056], [8.006, 0.011, 6.146], [1.802, 6.984, 11.514], [5.602, 4.932, 6.235], [1.937, 6.441, 5.993], [1.486, 7.401, 9.982], [5.473, 0.71, 6.883], [10.438, 5.059, 14.85], [7.048, 4.171, 8.288], [1.229, 6.048, 15.075], [9.766, 10.467, 7.999], [6.385, 4.334, 13.021], [2.602, 5.658, 11.844], [2.881, 10.409, 13.614], [1.699, 9.406, 13.059], [4.847, 3.033, 9.356], [8.511, 5.392, 11.882], [3.003, 5.303, 5.455], [2.064, 6.485, 7.618], [6.042, 2.819, 12.394], [9.242, 0.818, 13.233], [2.116, 3.157, 9.697], [0.861, 8.829, 14.246], [3.913, 1.186, 6.727], [6.79, 8.17, 11.411], [6.254, 3.77, 9.685], [5.618, 8.212, 10.263], [0.216, 6.806, 12.087], [9.46, 9.825, 6.509], [6.508, 6.908, 12.448], [7.665, 1.368, 8.341], [1.809, 9.397, 6.25], [7.96, 7.821, 10.267], [6.841, 5.403, 7.232], [6.835, 9.361, 8.259], [4.465, 2.709, 12.396], [0.609, 3.073, 10.276], [6.793, 7.977, 9.115], [0.389, 10.054, 5.725], [3.007, 0.001, 6.018], [2.996, 0.595, 15.118], [3.948, 2.685, 6.009], [3.375, 3.0, 8.707], [1.074, 7.456, 8.454], [0.328, 6.162, 5.688], [9.141, 1.09, 9.015], [9.542, 6.713, 6.566], [6.624, 2.759, 19.207], [3.537, 4.511, 7.782], [2.816, 2.188, 15.057], [6.788, 1.754, 13.332], [0.143, 4.57, 10.632], [3.166, 1.264, 8.173], [1.465, 8.93, 7.813], [0.487, 2.154, 11.619], [2.517, 8.269, 12.222], [2.218, 7.992, 5.488], [9.142, 0.513, 10.55], [7.984, 1.172, 14.254], [8.254, 5.712, 6.453], [0.685, 10.111, 11.979], [6.946, 0.243, 7.389], [10.095, 0.789, 11.85], [9.742, 9.099, 23.978], [2.739, 2.602, 22.41], [7.988, 5.006, 24.405], [7.991, 1.191, 22.89], [9.737, 2.604, 22.407], [4.49, 1.191, 22.893], [2.992, 5.383, 19.5], [8.002, 7.2, 20.762], [2.739, 7.849, 22.393], [0.99, 10.243, 24.41], [4.501, 1.048, 18.414], [7.994, 10.248, 24.411], [9.741, 5.322, 22.59], [6.241, 9.1, 23.982], [6.239, 10.576, 22.601], [0.992, 6.437, 22.873], [7.13, 0.602, 17.739], [6.16, 8.102, 17.912], [4.487, 10.247, 24.416], [2.407, 10.207, 19.332], [9.746, 7.85, 22.39], [2.741, 3.855, 23.991], [6.24, 3.858, 23.986], [7.988, 2.562, 24.362], [2.789, 1.61, 19.89], [9.739, 3.856, 23.989], [9.742, 10.576, 22.594], [6.768, 5.671, 19.064], [6.147, 0.822, 19.635], [7.79, 2.585, 17.266], [4.492, 2.56, 24.366], [2.027, 7.806, 18.127], [5.986, 7.523, 19.853], [0.99, 1.19, 22.889], [9.628, 2.507, 20.335], [0.226, 9.131, 20.215], [0.99, 7.801, 24.349], [8.765, 9.165, 20.59], [0.991, 5.0, 24.406], [0.456, 3.421, 17.639], [3.792, 4.927, 15.464], [6.675, 9.434, 20.138], [6.24, 5.323, 22.585], [7.993, 7.807, 24.344], [6.236, 2.602, 22.406], [2.742, 5.32, 22.592], [2.108, 8.375, 20.195], [7.991, 6.44, 22.871], [6.982, 7.98, 15.421], [4.492, 5.004, 24.407], [9.069, 5.874, 14.98], [2.74, 9.098, 23.981], [0.886, 1.508, 20.762], [7.629, 9.299, 16.923], [0.986, 2.557, 24.363], [4.735, 5.845, 20.727], [9.46, 9.202, 16.238], [8.199, 0.908, 20.722], [6.242, 7.853, 22.392], [8.258, 4.149, 20.734], [4.038, 7.734, 15.74], [4.552, 1.156, 20.858], [1.782, 4.979, 17.788], [9.638, 1.832, 18.35], [4.494, 7.806, 24.344], [8.781, 8.82, 18.648], [2.687, 6.385, 16.411], [2.74, 10.574, 22.597], [8.93, 4.255, 17.68], [3.632, 3.542, 19.601], [4.491, 6.439, 22.872], [6.316, 4.293, 20.423], [1.885, 2.088, 18.074], [7.401, 10.332, 14.942], [5.356, 9.155, 14.125], [6.209, 3.504, 16.579], [4.018, 2.958, 17.013], [4.109, 8.212, 19.876], [6.154, 5.94, 16.407], [1.419, 6.44, 20.548], [0.392, 10.124, 17.818], [8.462, 2.124, 15.452], [3.95, 9.337, 17.6], [0.299, 3.735, 15.697], [2.881, 4.014, 13.463], [0.118, 4.486, 13.275], [0.264, 3.993, 19.657], [2.118, 10.376, 16.26], [4.14, 5.876, 17.962], [7.046, 9.344, 12.42], [9.383, 5.854, 19.372], [9.149, 8.203, 14.051]]}, "run_times": ["melt and quench of 2 cells with the learned potential PET-MAD, 64 runs (164 atoms): 1,995 to 6,386 s each on 4 vCPUs (AMD EPYC, Intel Xeon).", "r²SCAN relaxation, 128 runs (164 atoms): 280 to 3,078 s each on 16 vCPUs (AMD EPYC, Intel Xeon).", "HSE06 single point, 4 runs (164 atoms): 790 to 1,304 s each on 16 vCPUs (AMD EPYC, Intel Xeon)."]}